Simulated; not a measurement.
{"formula": "YbCN3H3", "space_group": "P6_3/m", "property": "band gap", "method": {"name": "HSE06, without phonons or spin–orbit coupling, but for the values that name the coupling", "program": "dft", "known_error": "In our tests on two compounds of divalent ytterbium, HSE06's gap without spin–orbit coupling was 0.3 and 0.85 eV narrower than the measured one."}, "notes": ["The change that spin–orbit coupling makes to the gap is from HSE06 made self-consistent with it.", "HSE06 puts ytterbium's filled 4f levels too high, so a gap that starts from them is too narrow, and far too narrow with the coupling.", "The remaining notes are on the crystal's structure and ground state.", "r²SCAN binds trivalent Yb too weakly, by about 0.6 eV for each Yb atom beyond its usual error, and divalent YbCl₂ by 0.4, in our tests against measurement."], "caution": "The crystal's structure or ground state is in some doubt; see the notes after the results.", "structure": {"cell": {"a": 5.31, "c": 6.602}, "sites": [["Yb", "2b", 0, 0, 0], ["C", "2c", "1/3", "2/3", 0.25], ["N", "6h", 0.1028, 0.3914, 0.25], ["H", "6h", 0.4895, 0.0793, 0.25]], "relaxed_in": "r²SCAN", "starting_structure": "a measured one from the Crystallography Open Database"}, "values": {"band_gap_eV": 1.59, "gap_type": "indirect", "valence_top_at": "K", "conduction_bottom_at": "Γ", "least_direct_gap_eV": 1.71, "least_direct_gap_at": "Γ", "band_gap_with_spin_orbit_eV": 1.03, "least_direct_gap_with_spin_orbit_eV": 1.09}, "ground_state": {"method": "r²SCAN", "program": "dft", "energy_above_hull_meV_per_atom": 69, "band_gap_eV": 0.0, "band_gap_with_spin_orbit_eV": 0.0, "magnetic_order": "none"}, "notes_on_the_results": {"notes": ["The structure was relaxed as a metal's, since r²SCAN leaves it no gap.", "The remaining notes are on the crystal's structure and ground state.", "r²SCAN puts ytterbium's filled 4f states too high, which often closes a gap. In that functional the crystal's electrons nearly fill whole bands, so the real one may well be a semiconductor.", "Spin–orbit coupling takes the ground state's density of states at the Fermi level from 0.22 to 1.00 per eV per atom. So large a change may come from a sharp peak, and is then unreliable."]}, "run_times": {"this_property": ["HSE06 single point with band energies (16 atoms, 100 k-points, bands at 6 k-points): 1.8 min on 16 vCPUs (AMD EPYC).", "HSE06+SOC single point with band energies (16 atoms, 100 k-points, bands at 2 k-points): 4.8 min on 16 vCPUs (AMD EPYC).", "Together these used 1.8 vCPU-hours."]}}